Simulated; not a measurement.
{"formula": "Cs4PuF10", "space_group": "I4/m", "property": "band gap", "method": {"name": "HSE06, without phonons or spin–orbit coupling", "program": "dft"}, "notes": ["HSE06 exaggerates a metal's splitting of the spins, and can make a half-metal of one that really has no such gap, or no moments.", "The calculation keeps the crystal's symmetry, so it could miss a gap that needs orbitals or charges to order, or atoms to pair.", "The remaining notes are on the crystal's structure and ground state.", "A partly filled 5f shell has several states in r²SCAN, and a calculation can end in one that is up to 0.1 eV per atom above the lowest, with another gap and another ranking of the magnetic orders.", "r²SCAN can give a metal moments that are too large, or that the real one lacks, and can choose the wrong order."], "caution": "Some of these results are doubtful; see the notes after them.", "structure": {"cell": {"a": 10.4, "c": 6.385}, "sites": [["Cs", "8h", 0.2064, 0.3914, 0], ["Pu", "2a", 0, 0, 0], ["F", "4d", 0, 0.5, 0.25], ["F", "16i", 0.0728, 0.153, 0.1938]], "relaxed_in": "r²SCAN", "starting_structure": "a calculated one from the Alexandria database"}, "values": {"band_gap_eV": 0.0, "gap_of_one_spin_eV": 5.64}, "ground_state": {"method": "r²SCAN", "program": "dft", "energy_above_hull_meV_per_atom": 41, "band_gap_eV": 0.0, "band_gap_with_spin_orbit_eV": 0.0, "magnetic_order": "ferromagnetic", "kind_of_order_is_decided_in_this_method": false}, "notes_on_the_results": {"notes": ["The bands touch, cross or nearly do, so any gap is under 0.05 eV.", "The band edges aren't followed once the gap has closed, so how far the bands overlap or have crossed is unknown.", "It is a half-metal in HSE06: the minority spin has a gap of 5.64 eV, with the Fermi level about 0.5 eV above the gap's lower edge.", "In r²SCAN it is a half-metal too.", "The remaining notes are on the crystal's structure and ground state.", "The ground state's moments on plutonium are the spins alone, without the orbital moments that spin–orbit coupling brings. The real moments on plutonium, and their order, may be quite different, or they may vanish.", "The magnetic order is undecided, since the lowest states are too close to rank with confidence.", "The ground state's Fermi level lies about 0.1 eV below a gap of about 1.2 eV, with 1 hole between them for every 15 atoms. r²SCAN puts the filled 5f levels of plutonium too high and the empty ones too low, which can close a gap, and then makes its magnetic order unreliable. Such salts are usually insulators, so the real crystal may well have a gap."], "on_the_method": {"known_error": "In our tests HSE06 and r²SCAN disagreed on which magnets are half-metals, as on Co₂MnSi and Co₂FeSi, and we have no test of one spin's gap against measurement."}}, "run_times": {"this_property": ["HSE06 single point with band energies (15 atoms, 45 k-points, bands at 6 k-points, spin-polarised): 19 min on 16 vCPUs (Intel Xeon).", "HSE06 single point with band energies, 3 runs (15 atoms, 45 k-points, bands at 6 k-points, spin-polarised): 3.8 to 7.3 min each on 32 vCPUs (Intel Xeon), summing to 16 min.", "PBEsol+U single point, 3 runs (15 atoms, 3×3×3 k-mesh, spin-polarised): 20 to 21 s each on 4 vCPUs (Intel Xeon), summing to 62 s.", "PBEsol+U search for the lowest filling of the orbitals (15 atoms, 3×3×3 k-mesh, spin-polarised, light settings): 2.5 min on 4 vCPUs (Intel Xeon).", "Together these used 14 vCPU-hours."]}}